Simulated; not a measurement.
{"formula": "FePtSnO6", "space_group": "P4_2nm", "property": "Mössbauer parameters", "of": {"nucleus": "119Sn"}, "method": {"name": "r²SCAN", "program": "dft", "known_error": "In our tests its isomer shifts missed 27 measured ones by 0.12 mm/s on average, and its splittings were typically a quarter off, and too large for tin(II)."}, "notes": ["The parameters are for atoms at rest. Velocities are for the γ ray of 23.87 keV. They are calculated without the U, on the structure and in the magnetic order that r²SCAN+U gave. The splitting has the sign of eQVzz, for the excited level's tabulated quadrupole moment Q of −132 mb (Stone, IAEA, INDC(NDS)-0833, 2021).", "The hyperfine field rests on the calculated magnetic order, leaves out its orbital and dipolar parts, and isn't given as a value. At Sb in Pd₂MnSb it was 15% too large (Phys. Rev. C 13, OSTI 7362589).", "The isomer shift is against CaSnO₃ or SnO₂, from the density at the nucleus by a straight line that is fitted to the measured shifts of 27 sites. How well it ranks similar crystals hasn't been tested.", "Spin–orbit coupling is left out, which can move the gradients at and beside Pt and Sn. In our tests it moved some heavy elements' by next to nothing, and Bi's in Bi₂Se₃ by over half.", "The gradients are those of the magnetic state, whose order, uneven filling of the orbitals or slight distortion can give a site a gradient or an asymmetry that the structure's symmetry forbids.", "The remaining notes are on the crystal's structure and ground state.", "r²SCAN+U can choose the wrong magnetic order, or give one to a crystal that really has none."], "caution": "The crystal's structure or ground state is in some doubt; see the notes after the results.", "values": {"sites": {"Sn": {"isomer_shift_mm_per_s": 0.23, "quadrupole_splitting_mm_per_s": -0.62, "Vzz_1e21_V_per_m2": 7.54, "asymmetry": 0.04, "Vzz_axis": "at right angles to c", "contact_hyperfine_field_T": null}}}, "structure": {"cell": {"a": 4.619, "c": 9.461}, "sites": [["Fe", "2a", 0, 0, 0], ["Pt", "2a", 0, 0, 0.3321], ["Sn", "2a", 0, 0, 0.6647], ["O", "4c", 0.188, 0.188, 0.1663], ["O", "4c", 0.1951, 0.1951, 0.4926], ["O", "4c", 0.2017, 0.2017, 0.8344]], "relaxed_in": "r²SCAN+U (U = 2.5 eV on Fe)", "starting_structure": "a calculated one from the Alexandria database"}, "ground_state": {"method": "r²SCAN+U", "program": "dft", "energy_above_hull_meV_per_atom": 54, "magnetic_order": "antiferromagnetic"}, "notes_on_the_results": {"notes": ["At Sn the calculation gives a contact hyperfine field of size 1.2 T.", "By Löwdin's projections, Sn's valence shell holds 0.85 s and 1.46 p electrons, of which the p orbital along the axis of Vzz holds 0.47 electrons, and the two across it 0.49 each on average. These counts move charge from anions to cations, so they compare only between sites with like neighbours, and to about 0.03 electron. In our tests an imbalance of under 0.2 electron followed the gradient poorly. In a few test crystals an s electron was worth about +3.6 mm/s of shift, and a p electron −0.4.", "The remaining notes are on the crystal's structure and ground state.", "The electrons with a U may settle in several states, and this is the lowest that a search found in this cell.", "The crystal comes out as a metal with its U, which suits insulators: a U favours moments, and an order of charges or orbitals that would open a gap can be missed."]}, "run_times": {"this_property": ["r²SCAN single point (36 atoms, 32 k-points, spin-polarised): 2.1 min on 4 vCPUs (AMD EPYC).", "r²SCAN single point, 2 runs (36 atoms, 243 k-points, spin-polarised): 2.1 to 2.3 min each on 16 vCPUs (AMD EPYC).", "r²SCAN single point with electric field gradients, 2 runs (36 atoms, spin-polarised): 94 s (147 k-points) and 2.1 min (243 k-points) on 16 vCPUs (AMD EPYC).", "Together these used 2.3 vCPU-hours."]}}